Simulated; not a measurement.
{"formula": "Y3Au5", "space_group": "P-62m", "property": "orbital make-up of the electronic states", "method": {"name": "r²SCAN, with Löwdin's projections of the states", "program": "our DFT code", "known_error": "In our tests on 61 crystals, our DFT code and VASP agreed within 0.05 eV on a centre and 1 point on a share nine times in ten, but another choice of orbitals often changes a share by 10 to 60% of itself, and typically moves a centre by 0.1 eV, or by 0.3 for an early metal's d and 0.7 for a metal's p."}, "notes": ["Our DFT code projects the states on free atoms' orbitals, made orthogonal by Löwdin's method, and our own script averages over energy, so counts and shares are approximate.", "A shell's centre is the mean energy of the middle 80% of its filled states, over all its element's atoms, and its marks are the means around their 10% and 90% points. Its count includes its share of the bonds, so a formally empty shell has one too.", "Energies are from the Fermi level, and states are counted down to −12 eV, or −17 for Y 4d. A shell may have gaps between its marks, so its centre is a mean and needn't be a level. Weight in a distant band can pull a mark far out, and the centre too.", "Densities of states are of both spins, and are converged to about 5%, except beside narrow peaks and in dips. Those at the Fermi level are averaged over about 0.1 eV, so beside a steep edge they take in its tail.", "The rest of the states lies in shells that aren't named, such as most elements' outer s, or in no orbital, as between the atoms. Most metals' empty p shells aren't projected on, so their neighbours' counts and shares take in part of that weight.", "The d shell of Y is wide enough to take in part of the neighbours' states, so its weight in the filled states and at the Fermi level can be too high.", "These states are calculated without spin–orbit coupling, which would split Au 5d."], "values": {"filled_shells": {"Y 4d": {"electrons_per_atom": 2.1, "centre_eV": -2.95, "lower_mark_eV": -6.2, "upper_mark_eV": -0.3}, "Au 5d": {"electrons_per_atom": 9.6, "centre_eV": -5.05, "lower_mark_eV": -6.2, "upper_mark_eV": -3.8}}, "states_at_the_fermi_level_per_eV_per_atom": 0.48, "mean_states_per_eV_per_atom_in_ranges_from_the_fermi_level": {"−1.5 to 0 eV": 0.39, "−0.3 to 0 eV": 0.57, "0 to 0.3 eV": 0.65, "0 to 1.5 eV": 0.67}, "shares_at_the_fermi_level_percent": {"Y 4d": 60, "Au 5d": 7, "the rest": 33}, "states_at_the_fermi_level_per_eV_per_atom_of_its_element": {"Y 4d": 0.77, "Au 5d": 0.056}}, "structure": {"cell": {"a": 7.376, "c": 3.752}, "sites": [["Y", "3f", 0.3804, 0, 0], ["Au", "2d", "1/3", "2/3", 0.5], ["Au", "3g", 0.7692, 0, 0.5]], "relaxed_in": "r²SCAN", "starting_structure": "a calculated one from the Alexandria database"}, "ground_state": {"method": "r²SCAN", "program": "our DFT code", "energy_above_hull_meV_per_atom": 52, "magnetic_order": "none"}, "notes_on_the_results": {"notes": ["Within 1.5 eV of the Fermi level the density of states, per eV and atom and averaged over about 0.1 eV, is highest (0.75) at +0.85 eV. Within 1.5 eV of the Fermi level it is lowest (0.23) at −1.25 eV."]}, "run_times": {"this_property": ["Our DFT code, r²SCAN single point with density of states (8 atoms, 360 k-points, 2,178-point k-mesh for the density of states): 22 s on 16 vCPUs (AMD EPYC)."]}}